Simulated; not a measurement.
{"title": "Selective deposition: binding and first reactions of SiMe₂(NMe₂)₂ [bis(dimethylamino)dimethylsilane] on amorphous TiO₂ with 4.1 OH per nm²", "notation": "A star marks what is bound to the surface. Me is methyl and NMe₂ is dimethylamido.", "series": [{"series": "Selective deposition: SiMe₂(NMe₂)₂ [bis(dimethylamino)dimethylsilane] on each surface", "what_changes": "the surface"}, {"series": "Selective deposition: each inhibitor on amorphous TiO₂ with 4.1 OH per nm²", "what_changes": "the inhibitor"}], "method": {"slab": "The slab is a free film of fixed area, which a learned potential quenched from the melt and r²SCAN+rVV10 relaxed. Its lower part is held, and its back is bare. r²SCAN+rVV10 chose the places of three split water molecules on top, and found none of the potential's annealed forms lower. For this record DFT relaxed all but the 47 held atoms of the slab's 117 (Ti₃₆H₆O₇₅), in a periodic cell of 13.00 by 13.00 Å at 120° (1.46 nm²) that is 32.5 Å high.", "dft": "Plane-wave PAW DFT, with a cutoff of 540 eV (around which the plane waves fade out), the Γ point alone, Gaussian smearing of 0.01 eV and a dipole correction. Each gas is one molecule in a box, at the same cutoff. Structures were converged on r²SCAN+rVV10's own forces, to 0.03 eV/Å unless a doubt says otherwise, by our optimiser, in which a learned potential only chooses the next point. Each energy is then a single point with a search for lower electronic states, magnetic ones included. The values in HSE06-D3(BJ), optB88-vdW, rev-vdW-DF2 and ωB97M-V are such single points on r²SCAN+rVV10's structures, and not those methods' own minima or saddles. ωB97M-V was run only where r²SCAN+rVV10 gives the slab a gap of over 1.2 eV in all the states concerned.", "search_for_poses": "Poses of the whole molecule were proposed by the learned potential PET-MAD-S 1.6.0 and another learned potential, from 240 starts and by brief heating. DFT relaxed 6 of the lowest. The bound state is the lowest that stayed whole, of those and of the reactions' own starts, and a lower one may exist.", "search_for_reactions": "The sorts of reaction were chosen by rule, from the molecule's groups and the face's sites. Each was searched with the potential PET-MAD (PET-MAD-S 1.6, learned from r²SCAN without spin), with D3(BJ) added, from many docked starts at a few sites of each kind and from the lowest poses, by climbing from half-made bonds and by driving them. A second search with a learned potential proposed further paths. DFT followed the likeliest paths of the likeliest sorts, going by their tops and by how firmly their products are held. A product is its own path's, and a lower one may lie at another site. A saddle has a negative curvature in DFT, and was followed down on both sides. No barrier was searched for between the gas, the bound state and a path's own start. A lower path, or another reaction altogether, may exist.", "warnings": "The optimiser's points go through the program's interface for dynamics, which can warn of a trajectory's energy whenever the search jumps to an unrelated structure. A real change of electronic state at a given structure shows against its single point, and is then listed as a doubt.", "states": "All of these are r²SCAN+rVV10's, unless a key names another method. An atom's number is its place in the cell, and a bonded neighbour is any atom within about 1.3 times the sum of the covalent radii, which at a saddle can be a mere contact. Energies count from the surface before the step, with any arriving gas far away. An imaginary wavenumber is from DFT's curvature along a direction that the optimiser's model gave, so its size is a lower limit. A slab's gap and edges are those of the whole thin slab at its k-points, surface states and underside included, so they aren't the material's own. Where a molecule has no bound empty level, its LUMO is a state of its box. The dipole is the whole cell's, and is positive where its positive end is on top. Lists of vibrations hold the other atoms still, and so can give a smaller imaginary one. Positions are those of the molecule and the atoms that hold it, with the vacuum along +z."}, "known_errors": ["This method's transition states missed our check against measurements: r²SCAN+rVV10 put 18 of 19, mostly of small molecules on silicon and metals, lower against the gas than experiments do, and was off by 0.38 eV on average (76% of their mean size, or 3.7 decades in a rate at 250 °C), and rev-vdW-DF2 by 0.30 eV (59%). A second check judged r²SCAN+rVV10's mean errors by pass marks that we fixed beforehand. Its measurements are mostly of small molecules, and its desorptions mostly of weakly bound ones, near 200 K. The 55 free-energy barriers to desorption from metals were 22% off, mostly too high, which passes, but is no better than guessing one value for all (rev-vdW-DF2 was 30% off, mostly too low, and misses). Without Au and Ag r²SCAN+rVV10's error is 32%, which would miss. The 31 on bare oxides and graphite were 18% off, which passes (rev-vdW-DF2 was 29% off, and misses). The 20 prefactors of desorption were 1.5 decades off, mostly too high, which only just passes, but is no better than guessing one value for all. The 16 free-energy barriers to a first reaction on metals were 26% off, mostly too low, which misses (rev-vdW-DF2 was 26% off, mostly too low, and misses). The 14 free-energy barriers to a layer's decomposition on metals were 51% off, mostly too high, which misses, and is no better than guessing one value for all (rev-vdW-DF2 was 50% off, and misses). The worst was four times too high, in a perfect layer that left its fragments no free site, and 3 more layers gave no value. The 10 chances that a precursor reacts at a collision were 4.2 decades off, too high in 8, which misses, and is no better than guessing one value for all (rev-vdW-DF2 was 4.0 decades off, too high in 8, and misses). About half of those references are our estimates from the dose that saturates a face, whereas the calculation is for its best site. The 12 chances that H₂ or CH₄ reacts at a collision with a metal were 1.6 decades off, too high in 12, which passes (rev-vdW-DF2 was 1.0 decades off, too high in 10, and passes). The 43 full layers' densities were 27% off, which misses. On metals the outcome was right for 42 of 43 molecules that react on heating, and 18 of 27 that leave whole, which misses. Another 5 of its slowest cases hadn't ended. No rate was checked for a precursor of Mo, Ru or Hf, on a native oxide, or for any precursor on a layer.", "In r²SCAN+rVV10, 39 bound states moved by 0.02 eV on average (1% of the binding), and by 0.2 eV at most. The tops of 34 fastest reactions moved by 0.11 eV (11% of the barrier): four were lower by 0.1 to 0.5 eV, and three were higher, the worst by 0.8 and 1.2 eV. Once a slower reaction's top fell by 0.5 eV, which made it the fastest. Both searches share their potentials and their rules for sites, so they can miss the same path.", "Outside the rates, energies are electronic ones, extrapolated to no smearing, with no zero-point, thermal or entropy terms and no spin–orbit coupling. They hold for this slab and coverage, and the slab's size wasn't varied for this case.", "The face is one ideal slab, without steps, defects or impurities other than any that its description names, and it carries one such molecule in each cell.", "These are calculated steps on ideal slabs, and no forecast of whether or where a film grows, even where the methods agree. A rule that we built on such steps called 22 of 50 published cases of selective deposition rightly (44%), where always saying “no selectivity” gets 25."], "binding": {"value": {"quantity": "adsorption energy, which is negative where it binds. With its sign turned it's the barrier to desorption, if none lies in the way of adsorption", "eV": {"r²SCAN+rVV10": -1.38, "HSE06-D3(BJ)": -1.32, "optB88-vdW": -1.41, "rev-vdW-DF2": -1.15, "ωB97M-V": -1.38}, "agreement": "The slab's 5 methods with dispersion agree on the sign, and span 0.26 eV, or 19% of r²SCAN+rVV10's value."}, "relaxed_poses_above_the_lowest_in_r²SCAN+rVV10_eV": "0.00, 0.00, 0.00, 0.03, 0.12, 0.51. These are the relaxations' own energies, before any search for a lower magnetic state.", "held_by": "2 bonds between its N and the face's Ti", "shortest_distances_Å": {"its N to the face's Ti": 2.36}, "its_most_stretched_bond": "Si–N, by 4%", "states": {"the surface alone": {"bonded_neighbours_Å": {"Ti49": "O86 1.76, O51 1.86, O42 1.95, O102 1.95, O112 1.99"}, "bader_charges_e": {"Ti49": 2.3}, "gap_eV": {"r²SCAN+rVV10": 3.22, "HSE06-D3(BJ)": 4.4}, "band_edges_from_the_vacuum_eV": {"r²SCAN+rVV10": {"highest_filled": -7.81, "lowest_empty": -4.6}, "HSE06-D3(BJ)": {"highest_filled": -8.55, "lowest_empty": -4.15}}, "dipole_e_Å": 0.3}, "the free molecule": {"bonded_neighbours_Å": {"Si118": "N128 1.72, N137 1.72, C119 1.87, C123 1.87", "N128": "C129 1.45, C127 1.45, Si118 1.72", "N137": "C136 1.45, C138 1.45, Si118 1.72"}, "bader_charges_e": {"Si118": 3.08, "N128": -1.53, "N137": -1.53}, "homo_lumo_gap_eV": {"r²SCAN+rVV10": 4.71, "HSE06-D3(BJ)": 5.07}}, "the bound molecule": {"bonded_neighbours_Å": {"Ti49": "O86 1.82, O51 1.88, O102 1.96, O112 2.02, O42 2.21, N137 2.36, N128 2.55", "Si118": "N128 1.76, N137 1.79, C123 1.85, C119 1.86", "N128": "C127 1.47, C129 1.47, Si118 1.76, Ti49 2.55", "N137": "C136 1.47, C138 1.48, Si118 1.79, Ti49 2.36"}, "bader_charges_e": {"Ti49": 2.3, "Si118": 3.05, "N128": -1.49, "N137": -1.47, "sum over the atoms from the gas": 0.26}, "gap_eV": {"r²SCAN+rVV10": 2.58, "HSE06-D3(BJ)": 3.68}, "dipole_e_Å": 1.28}}, "vibrations": {"method": "r²SCAN+rVV10, harmonic, with imaginary wavenumbers written as negative", "moving_atoms": "C6H18N2Si", "zero_point_energy_less_the_reactants_eV": 0.14, "wavenumbers_per_cm": [3152, 3148, 3143, 3137, 3136, 3121, 3096, 3091, 3078, 3070, 3057, 3046, 3025, 3021, 2996, 2991, 2980, 2977, 1519, 1514, 1498, 1497, 1495, 1494, 1477, 1474, 1462, 1457, 1450, 1450, 1443, 1438, 1427, 1421, 1283, 1276, 1272, 1263, 1174, 1168, 1146, 1134, 1111, 1110, 1060, 1046, 969, 942, 852, 823, 798, 740, 715, 680, 654, 592, 453, 417, 400, 381, 351, 321, 305, 292, 274, 266, 250, 235, 231, 221, 214, 202, 192, 191, 168, 143, 121, 95, 81, 49, 43]}, "positions_Å": "O42 1.87 13.90 14.19; Ti49 2.57 13.19 16.16; O51 4.22 13.65 15.39; O86 1.53 14.65 16.53; O102 1.45 11.66 15.65; O112 3.47 11.50 16.80; Si118 2.27 13.83 19.17; C119 2.89 13.14 20.79; H120 3.56 13.87 21.27; H121 2.05 12.98 21.46; H122 3.44 12.20 20.70; C123 1.34 15.39 19.51; H124 0.48 15.18 20.15; H125 0.98 15.89 18.61; H126 1.98 16.10 20.06; C127 1.43 11.23 18.75; N128 1.30 12.63 18.31; C129 -0.12 12.92 18.09; H130 0.97 10.58 18.00; H131 2.47 10.95 18.89; H132 0.88 11.07 19.69; H133 -0.51 12.23 17.33; H134 -0.27 13.94 17.75; H135 -0.70 12.76 19.01; C136 4.90 13.39 18.41; N137 3.65 14.10 18.06; C138 3.99 15.51 17.79; H139 4.69 12.36 18.70; H140 5.40 13.90 19.24; H141 5.56 13.39 17.54; H142 3.11 16.07 17.47; H143 4.73 15.56 16.99; H144 4.42 15.98 18.68"}, "reactions": [{"sort": "exchange of its NMe₂ with the face's O–H", "equation": "O–H* + SiMe₂(NMe₂)₂ → O–SiMe₂(NMe₂)* + HNMe₂", "reacting_bonds": {"where_the_path's_search_began": "at an OH bonded to one Ti, with that group's own hydrogen", "bonds_to_form": ["H116–N128", "Si118–O115"], "bonds_to_break": ["O115–H116"], "bonds_free_to_break_or_stay": ["Si118–N128"]}, "outcome": "One saddle was found on the path.", "doubts": ["Some of these results are doubtful; see the notes after them."], "values": [{"quantity": "barrier, from the bound molecule to the highest saddle", "eV": {"r²SCAN+rVV10": 0.35, "HSE06-D3(BJ)": 0.22, "optB88-vdW": 0.3, "rev-vdW-DF2": 0.34}, "agreement": "The slab's 4 methods with dispersion span 0.13 eV, or 37% of r²SCAN+rVV10's value."}, {"quantity": "energy of the highest saddle, from the reactants apart", "eV": {"r²SCAN+rVV10": -1.03, "HSE06-D3(BJ)": -1.1, "optB88-vdW": -1.11, "rev-vdW-DF2": -0.82}, "agreement": "The slab's 4 methods with dispersion agree on the sign, and span 0.29 eV, or 28% of r²SCAN+rVV10's value."}, {"quantity": "reaction energy with all the products on the surface, from the reactants apart", "eV": {"r²SCAN+rVV10": -2.08, "HSE06-D3(BJ)": -2.25, "optB88-vdW": -2.21, "rev-vdW-DF2": -1.82}, "agreement": "The slab's 4 methods with dispersion agree on the sign, and span 0.43 eV, or 21% of r²SCAN+rVV10's value."}, {"quantity": "reaction energy with the by-product in the gas, from the reactants apart", "eV": {"r²SCAN+rVV10": -1.45, "HSE06-D3(BJ)": -1.53, "optB88-vdW": -1.45, "rev-vdW-DF2": -1.26}, "agreement": "The slab's 4 methods with dispersion agree on the sign, and span 0.27 eV, or 19% of r²SCAN+rVV10's value."}, {"quantity": "desorption energy of the by-product, which includes the surface's relaxation afterwards, with no barrier searched for", "eV": {"r²SCAN+rVV10": 0.62, "HSE06-D3(BJ)": 0.72, "optB88-vdW": 0.76, "rev-vdW-DF2": 0.56}, "agreement": "The slab's 4 methods with dispersion agree on the sign, and span 0.20 eV, or 32% of r²SCAN+rVV10's value."}], "states": [{"state": "the path's start", "is": "a minimum", "energy_eV": -1.35, "lengths_Å": {"H116–N128": 1.7, "Si118–O115": 3.4, "O115–H116": 1.01, "Si118–N128": 1.75}, "bonded_neighbours_Å": {"O115": "H116 1.01, Ti100 1.78", "H116": "O115 1.01", "Si118": "N128 1.75, N137 1.81, C119 1.85, C123 1.87", "N128": "C129 1.46, C127 1.47, Si118 1.75"}, "bader_charges_e": {"O115": -1.12, "H116": 0.6, "Si118": 3.05, "N128": -1.5, "sum over the atoms from the gas": 0.18}, "gap_eV": {"r²SCAN+rVV10": 2.17, "HSE06-D3(BJ)": 3.27}, "dipole_e_Å": 1.06, "other_bonds_since_the_reactants": "Ti100–N137 formed"}, {"state": "the saddle", "is": "a saddle", "energy_eV": -1.03, "lengths_Å": {"H116–N128": 1.02, "Si118–O115": 3.04, "O115–H116": 2.19, "Si118–N128": 1.95}, "angles_deg": {"O115–H116–N128": 112, "Si118–N128–H116": 104, "H116–O115–Si118": 52, "N128–Si118–O115": 62}, "imaginary_wavenumber_per_cm": 35, "bonded_neighbours_Å": {"O115": "Ti100 1.65", "H116": "N128 1.02", "Si118": "N137 1.83, N128 1.95, C119 1.87, C123 1.90, O71 2.07", "N128": "H116 1.02, C129 1.49, C127 1.49, Si118 1.95"}, "bader_charges_e": {"O115": -0.98, "H116": 0.45, "Si118": 3.04, "N128": -1.28}, "gap_eV": {"r²SCAN+rVV10": 2.87, "HSE06-D3(BJ)": 4.03}, "dipole_e_Å": 1.16, "other_bonds_since_the_reactants": "O71–Si118 and Ti100–N137 formed"}, {"state": "the path's end", "is": "a minimum", "energy_eV": -2.08, "lengths_Å": {"H116–N128": 1.01, "Si118–O115": 1.65, "O115–H116": 2.19, "Si118–N128": 4.43}, "bonded_neighbours_Å": {"O115": "Si118 1.65, Ti100 1.83", "H116": "N128 1.01", "Si118": "O115 1.65, N137 1.79, C119 1.85, C123 1.85", "N128": "H116 1.01, C127 1.45, C129 1.45"}, "bader_charges_e": {"O115": -1.39, "H116": 0.38, "Si118": 3.09, "N128": -1.05}, "gap_eV": {"r²SCAN+rVV10": 0.86, "HSE06-D3(BJ)": 1.94}, "dipole_e_Å": 0.68, "other_bonds_since_the_reactants": "Ti100–N137 formed"}, {"state": "the surface after the step", "is": "a minimum", "lengths_Å": {"Si118–O115": 1.65}, "bonded_neighbours_Å": {"O115": "Si118 1.65, Ti100 1.82", "Si118": "O115 1.65, N137 1.79, C119 1.85, C123 1.85"}, "bader_charges_e": {"O115": -1.37, "Si118": 3.09}, "gap_eV": {"r²SCAN+rVV10": 2.35, "HSE06-D3(BJ)": 3.46}, "band_edges_from_the_vacuum_eV": {"r²SCAN+rVV10": {"highest_filled": -6.36, "lowest_empty": -4.01}, "HSE06-D3(BJ)": {"highest_filled": -7.03, "lowest_empty": -3.57}}, "dipole_e_Å": 0.77, "other_bonds_since_the_reactants": "Ti100–N137 formed"}, {"state": "the leaving gas", "is": "a molecule of C₂H₇N", "lengths_Å": {"H116–N128": 1.01}, "bonded_neighbours_Å": {"H116": "N128 1.01", "N128": "H116 1.01, C129 1.45, C127 1.45"}, "bader_charges_e": {"H116": 0.34, "N128": -1.03}, "homo_lumo_gap_eV": {"r²SCAN+rVV10": 5.15, "HSE06-D3(BJ)": 5.6}}], "vibrations_at_its_top": {"method": "r²SCAN+rVV10, harmonic, with imaginary wavenumbers written as negative", "moving_atoms": "C6H19N2O2Si", "zero_point_energy_less_the_reactants_eV": 0.25, "wavenumbers_per_cm": [3398, 3178, 3161, 3157, 3141, 3138, 3130, 3130, 3120, 3098, 3096, 3080, 3058, 3055, 3051, 3031, 3016, 3013, 2984, 1514, 1508, 1503, 1500, 1492, 1487, 1483, 1481, 1465, 1459, 1453, 1451, 1442, 1439, 1426, 1423, 1389, 1309, 1295, 1274, 1252, 1243, 1175, 1141, 1128, 1125, 1112, 1044, 1042, 1018, 931, 904, 863, 835, 817, 795, 746, 705, 669, 637, 600, 539, 462, 456, 419, 400, 365, 355, 343, 338, 332, 297, 291, 286, 277, 269, 250, 237, 229, 229, 208, 196, 190, 142, 132, 112, 91, 67, 62, 52, -41]}, "positions_Å": {"the saddle": "O71 -1.88 6.90 15.75; Ti100 -0.41 8.37 15.49; O115 -1.04 9.40 16.62; H116 -2.94 8.35 16.92; Si118 -1.50 6.63 17.77; C119 -2.09 4.86 17.64; H120 -1.26 4.21 17.93; H121 -2.89 4.67 18.35; H122 -2.42 4.54 16.66; C123 -1.18 6.70 19.64; H124 -2.09 6.46 20.18; H125 -0.79 7.64 20.04; H126 -0.45 5.92 19.88; C127 -4.27 7.16 17.97; N128 -2.98 7.89 17.83; C129 -2.91 8.98 18.84; H130 -5.09 7.87 17.92; H131 -4.38 6.44 17.16; H132 -4.28 6.65 18.93; H133 -3.02 8.56 19.83; H134 -3.72 9.68 18.64; H135 -1.96 9.50 18.72; C136 0.81 5.72 16.61; N137 0.18 6.96 17.13; C138 1.13 7.61 18.05; H139 0.12 5.18 15.96; H140 1.12 5.06 17.43; H141 1.70 5.99 16.03; H142 0.72 8.57 18.37; H143 2.06 7.79 17.52; H144 1.34 6.99 18.92", "the surface after the step": "Ti100 -0.29 8.19 15.43; O115 -0.68 8.96 17.04; Si118 -0.24 7.87 18.20; C119 -1.73 7.24 19.09; H120 -1.49 6.39 19.74; H121 -2.14 8.03 19.71; H122 -2.50 6.92 18.39; C123 1.04 8.61 19.32; H124 0.57 9.39 19.93; H125 1.86 9.06 18.78; H126 1.46 7.86 20.00; C136 -0.13 5.28 17.14; N137 0.48 6.62 17.14; C138 1.94 6.46 17.16; H139 -1.22 5.34 17.14; H140 0.19 4.71 18.02; H141 0.18 4.73 16.25; H142 2.43 7.42 17.23; H143 2.27 5.97 16.24; H144 2.26 5.85 18.01"}, "notes_on_the_results": {"doubts": ["At the saddle none of the step's own bonds is clearly forming or breaking: each is either well beyond a bond's length or little changed by the unstable mode, in which H116 moves most. So it's either a very loose saddle or that of another motion on the way, such as a group's turning. Values that rest on it are this path's, and a better path may lie lower."]}}, {"sort": "scission of its Si–NMe₂ bond", "equation": "SiMe₂(NMe₂)₂ → SiMe₂(NMe₂)* + NMe₂*", "reacting_bonds": {"where_the_path's_search_began": "with the molecule's Si brought to an OH bonded to one Ti, and its N to a Ti atom bonded to five O, across the bond between those", "bonds_to_form": ["Si118–O115", "N128–Ti100"], "bonds_to_break": ["Si118–N128"], "bonds_free_to_break_or_stay": ["O115–Ti100"]}, "outcome": "One saddle was found on the path. Another proposed path has a saddle 0.16 eV lower in r²SCAN+rVV10, but was passed over, as its product was poorer or its other stages higher or not found. The product has a lower form, which a learned potential found and DFT relaxed, and the way to it wasn't calculated. The reaction energy is that form's.", "values": [{"quantity": "barrier, from the bound molecule to the highest saddle", "eV": {"r²SCAN+rVV10": 0.97, "HSE06-D3(BJ)": 0.96, "optB88-vdW": 1.02, "rev-vdW-DF2": 1.03, "ωB97M-V": 1.0}, "agreement": "The slab's 5 methods with dispersion span 0.07 eV, or 7% of r²SCAN+rVV10's value."}, {"quantity": "energy of the highest saddle, from the reactants apart", "eV": {"r²SCAN+rVV10": -0.41, "HSE06-D3(BJ)": -0.36, "optB88-vdW": -0.4, "rev-vdW-DF2": -0.12, "ωB97M-V": -0.38}, "agreement": "The slab's 5 methods with dispersion agree on the sign, and span 0.29 eV, or 71% of r²SCAN+rVV10's value."}, {"quantity": "reaction energy with all the products on the surface, from the reactants apart", "eV": {"r²SCAN+rVV10": -1.43, "HSE06-D3(BJ)": -1.61, "optB88-vdW": -1.59, "rev-vdW-DF2": -1.23, "ωB97M-V": -1.42}, "agreement": "The slab's 5 methods with dispersion agree on the sign, and span 0.38 eV, or 27% of r²SCAN+rVV10's value."}], "states": [{"state": "the saddle", "is": "a saddle", "energy_eV": -0.41, "lengths_Å": {"Si118–O115": 1.78, "N128–Ti100": 2.05, "Si118–N128": 2.49, "O115–Ti100": 2.06}, "angles_deg": {"N128–Si118–O115": 73, "Ti100–O115–Si118": 110, "Si118–N128–Ti100": 87, "O115–Ti100–N128": 79}, "imaginary_wavenumber_per_cm": 186, "bonded_neighbours_Å": {"Ti100": "O89 1.86, O11 1.93, O71 1.93, O50 2.04, O115 2.06, N128 2.05", "O115": "H116 0.96, Si118 1.78, Ti100 2.06", "Si118": "O115 1.78, N137 1.81, C119 1.88, C123 1.88", "N128": "C127 1.45, C129 1.46, Ti100 2.05"}, "bader_charges_e": {"Ti100": 2.34, "O115": -1.38, "Si118": 3.0, "N128": -1.2, "sum over the atoms from the gas": 0.42}, "gap_eV": {"r²SCAN+rVV10": 1.58, "HSE06-D3(BJ)": 2.58}, "dipole_e_Å": 1.04, "other_bonds_since_the_reactants": "Ti28–N137 formed"}, {"state": "the settled product", "bonded_neighbours_Å": {"Ti100": "O89 1.90, O71 1.92, O50 2.07, O11 2.08, O115 2.13, N128 1.91", "O115": "H116 0.97, Si118 1.72, Ti100 2.13", "Si118": "N137 1.70, O115 1.72, C123 1.85, C119 1.85", "N128": "C129 1.45, C127 1.45, Ti100 1.91"}, "bader_charges_e": {"Ti100": 2.3, "O115": -1.43, "Si118": 3.1, "N128": -1.14}, "gap_eV": {"r²SCAN+rVV10": 1.6, "HSE06-D3(BJ)": 2.71}, "dipole_e_Å": 0.85}]}], "rates": {"about": "Rates are by transition-state theory, from each named method's energies on r²SCAN+rVV10's structures, with a value for each temperature. The spread is the range of the methods' logarithms. rev-vdW-DF2 and optB88-vdW are close kin, so their agreement shows little. Gases are ideal, with their translation, rigid rotation, symmetry number and spin. Calculated vibrations are r²SCAN+rVV10's harmonic ones, of the whole molecule and of the surface's light atoms that it engages. A small imaginary one counts as real, and any under 50 cm⁻¹ is raised to that. Estimated vibrations come from a rule of ours, which turns a gas's rigid motions into soft vibrations and is fitted to calculated ones, so their prefactors are only typical ones. On 919 calculated states, most of them outside that fit, it misses the free energy's thermal part by 12% on average (about 13-fold in a rate at 280 °C), and by far more with bulky ligands, so it's shifted to match a like calculated state where there is one. Every site is taken to cover 0.2 nm², to match the calculated one, to ignore its neighbours and to trap each molecule that strikes it while it's empty. Desorption follows from that by detailed balance. “At once” marks a constant over kT/h, about 10¹³ s⁻¹, where this theory fails and no spread is given. A reaction's rate is how fast an unreacted site is converted for good, if that were its only reaction. A product can fall back until its by-product leaves, or until a further step uses it up, which is assumed to take a second. Only the time that a site spends unreacted is counted, so a rate can exceed that step's. The rate includes the wait for a molecule, so it can't exceed the collisions, and methods that all reach that limit may still differ on the barrier. Tunnelling, other conformers and a weakly bound molecule's free gliding are left out, so the spread isn't the whole error. These are single steps on an ideal face, and not rates of growth.", "celsius": [150, 250, 350, 450], "gas_pressure_Pa": 10, "log10_collisions_with_a_site_per_second": [4.3, 4.3, 4.2, 4.2], "the_whole_molecule": {"vibrations": "calculated", "entropy_of_adsorption_J_per_mol_K_at_250_C_and_1_bar": -242, "desorption": {"log10_prefactor_per_second_at_250_C": 20.7, "arrhenius_activation_energy_eV_at_250_C": {"r²SCAN+rVV10": 1.22, "rev-vdW-DF2": 0.99, "optB88-vdW": 1.25, "HSE06-D3(BJ)": 1.16, "ωB97M-V": 1.22}, "log10_rate_constant_per_second": {"r²SCAN+rVV10": [6.1, 8.9, 10.8, 12.1], "rev-vdW-DF2": [8.9, 11.1, 12.7, "at once"], "optB88-vdW": [5.7, 8.6, 10.5, 11.9], "HSE06-D3(BJ)": [6.9, 9.5, 11.3, 12.6], "ωB97M-V": [6.2, 9.0, 10.8, 12.2], "spread": [3.2, 2.5, 2.2, null]}}, "log10_share_of_sites_taken_if_it_did_not_react": {"r²SCAN+rVV10": [-1.8, -4.6, -6.5, -7.9], "rev-vdW-DF2": [-4.5, -6.9, -8.4, -9.5], "optB88-vdW": [-1.4, -4.3, -6.3, -7.7], "HSE06-D3(BJ)": [-2.5, -5.2, -7.1, -8.3], "ωB97M-V": [-1.8, -4.7, -6.6, -7.9], "spread": [3.1, 2.6, 2.1, 1.8]}}, "reactions": [{"equation": "O–H* + SiMe₂(NMe₂)₂ → O–SiMe₂(NMe₂)* + HNMe₂", "vibrations": "calculated", "over_its_transition_state_from_the_bound_molecule": {"log10_prefactor_per_second_at_250_C": 11.4, "arrhenius_activation_energy_eV_at_250_C": {"r²SCAN+rVV10": 0.42, "rev-vdW-DF2": 0.4, "optB88-vdW": 0.36, "HSE06-D3(BJ)": 0.29}, "log10_rate_constant_per_second": {"r²SCAN+rVV10": [6.4, 7.4, 8.0, 8.5], "rev-vdW-DF2": [6.7, 7.6, 8.2, 8.6], "optB88-vdW": [7.1, 7.9, 8.5, 8.9], "HSE06-D3(BJ)": [8.0, 8.7, 9.1, 9.4], "spread": [1.6, 1.3, 1.1, 0.9]}}, "log10_reverse_rate_constant_per_second": {"r²SCAN+rVV10": [-3.7, -1.2, 0.6, 1.8], "rev-vdW-DF2": [-3.2, -0.8, 0.9, 2.1], "optB88-vdW": [-4.3, -1.6, 0.2, 1.4], "HSE06-D3(BJ)": [-4.9, -2.2, -0.3, 1.1], "spread": [1.7, 1.4, 1.2, 1.0]}, "desorption_of_its_by_product": {"log10_prefactor_per_second_at_250_C": 15.9, "arrhenius_activation_energy_eV_at_250_C": {"r²SCAN+rVV10": 0.52, "rev-vdW-DF2": 0.46, "optB88-vdW": 0.65, "HSE06-D3(BJ)": 0.61}, "log10_rate_constant_per_second": {"r²SCAN+rVV10": [9.6, 10.8, 11.6, 12.2], "rev-vdW-DF2": [10.4, 11.5, 12.2, 12.6], "optB88-vdW": [8.0, 9.6, 10.6, 11.2], "HSE06-D3(BJ)": [8.5, 10.0, 10.9, 11.5], "spread": [2.4, 1.9, 1.6, 1.4]}}, "log10_chance_that_a_colliding_molecule_reacts_before_it_leaves": {"r²SCAN+rVV10": [-0.2, -1.5, -2.7, -3.6], "rev-vdW-DF2": [-2.2, -3.6, -4.5, -5.1], "optB88-vdW": [0.0, -0.8, -2.0, -3.0], "HSE06-D3(BJ)": [0.0, -0.9, -2.2, -3.1], "spread": [2.2, 2.8, 2.5, 2.1]}, "log10_rate_per_site_per_second_if_it_were_the_only_reaction": {"r²SCAN+rVV10": [4.2, 2.8, 1.5, 0.6], "rev-vdW-DF2": [2.1, 0.7, -0.2, -0.9], "optB88-vdW": [4.3, 3.5, 2.2, 1.2], "HSE06-D3(BJ)": [4.3, 3.4, 2.0, 1.1], "spread": [2.2, 2.8, 2.4, 2.1]}}, {"equation": "SiMe₂(NMe₂)₂ → SiMe₂(NMe₂)* + NMe₂*", "note": "By r²SCAN+rVV10 at 150 °C its product mostly falls back, so its rate rests on the assumed further step, and would be higher if that is quicker.", "vibrations": "calculated and estimated", "over_its_transition_state_from_the_bound_molecule": {"log10_prefactor_per_second_at_250_C": 11.4, "log10_rate_constant_per_second": {"r²SCAN+rVV10": [-0.9, 1.4, 3.0, 4.2], "rev-vdW-DF2": [-1.6, 0.9, 2.6, 3.8], "optB88-vdW": [-1.4, 1.0, 2.7, 3.9], "HSE06-D3(BJ)": [-0.8, 1.6, 3.2, 4.3], "ωB97M-V": [-1.3, 1.2, 2.8, 4.0], "spread": [0.8, 0.7, 0.6, 0.5]}}, "log10_rate_per_site_per_second_if_it_were_the_only_reaction": {"r²SCAN+rVV10": [-3.2, -6.0, -8.0, -9.4], "rev-vdW-DF2": [-6.2, -7.9, -9.5, -10.7], "optB88-vdW": [-2.9, -4.5, -6.7, -8.3], "HSE06-D3(BJ)": [-3.3, -4.3, -6.5, -8.1], "ωB97M-V": [-3.5, -6.1, -8.0, -9.5], "spread": [3.3, 3.6, 3.0, 2.6]}}]}, "notes_on_the_results": {"doubts": ["This is one patch of 1.5 nm² of one glass, whose sites differ from each other and from other patches'. It has a hollow about 5 Å deep. In r²SCAN+rVV10 its three water molecules gain 1.35, 1.05 and 0.44 eV in turn, so the last is too weakly bound to stay even in moist air, and the second would probably desorb in a hot, dry reactor."]}, "run_times": ["placing of the adsorbate's starts, by geometry alone: 6 s on 4 vCPUs (AMD EPYC).", "relaxations with a learned potential, and not DFT, 2 runs (144 atoms): 3 to 77 s each on one shared H100.", "anneals by molecular dynamics, and relaxations with a learned potential, and not DFT, 3 runs (134 to 144 atoms): 32 to 74 s each on one shared H100.", "search for poses with the learned potential PET-MAD-S 1.6.0 and D3 (144 atoms): 1,785 s on 16 vCPUs (AMD EPYC).", "r²SCAN+rVV10 relaxation, with the learned potential PET-MAD choosing the steps, 13 runs (117 to 144 atoms): 49 to 116 s each on 16 vCPUs (AMD EPYC, Intel Xeon).", "r²SCAN+rVV10 single point, with a search for lower electronic states, 14 runs (117 to 144 atoms): 99 to 322 s each on 16 vCPUs (AMD EPYC).", "r²SCAN+rVV10 relaxation of a molecule in the DFT code, with the learned potential PET-MAD choosing the steps, 2 runs (10 to 27 atoms): 29 to 36 s each on 8 vCPUs (AMD EPYC).", "r²SCAN+rVV10 single point of a molecule in the DFT code, with a search for lower electronic states, 2 runs (10 to 27 atoms): 28 to 49 s each on 8 vCPUs (AMD EPYC).", "search for the step's paths with the learned potential PET-MAD and D3(BJ), 2 runs (144 atoms): 6,196 to 7,728 s each on 16 vCPUs (AMD EPYC).", "first guesses at the step's saddles with the learned potential PET-MAD and D3(BJ), 2 runs (144 atoms): 514 to 716 s each on 16 vCPUs (AMD EPYC).", "searches for saddles and their ends with a learned potential, and not DFT, 6 runs (144 atoms): 29 to 351 s each on one shared H100.", "turning groups about their bonds, with no energies, 2 runs: 3 s each on 4 vCPUs (AMD EPYC).", "checks of the proposed structures with the learned potential PET-MAD and D3(BJ), 2 runs (144 atoms): 411 to 942 s each on 8 vCPUs (AMD EPYC).", "r²SCAN+rVV10 search for saddles and their ends in the DFT code, with the learned potential PET-MAD choosing the steps, 2 runs (144 atoms): 2,087 to 4,695 s each on 16 vCPUs (AMD EPYC).", "rev-vdW-DF2 single point of a molecule in the DFT code, with a search for lower electronic states, 2 runs (10 to 27 atoms): 21 to 28 s each on 8 vCPUs (AMD EPYC).", "optB88-vdW single point of a molecule in the DFT code, with a search for lower electronic states, 2 runs (10 to 27 atoms): 21 to 35 s each on 8 vCPUs (AMD EPYC).", "HSE06-D3(BJ) single point of a molecule in the DFT code, with a search for lower electronic states (27 atoms): 12 s on one H200.", "HSE06-D3(BJ) single point of a molecule in the DFT code, with a search for lower electronic states (10 atoms): 25 s on 8 vCPUs (AMD EPYC).", "rev-vdW-DF2 single point, with a search for lower electronic states, 3 runs (117 to 144 atoms): 51 to 81 s each on 16 vCPUs (AMD EPYC).", "optB88-vdW single point, with a search for lower electronic states, 3 runs (117 to 144 atoms): 52 to 85 s each on 16 vCPUs (AMD EPYC).", "HSE06-D3(BJ) single point, with a search for lower electronic states, 3 runs (117 to 144 atoms): 19 to 23 s each on one H200.", "rev-vdW-DF2 single points on 4 structures in the DFT code, with a search for lower electronic states (144 atoms): 429 s on 16 vCPUs (AMD EPYC).", "optB88-vdW single points on 4 structures in the DFT code, with a search for lower electronic states (144 atoms): 292 s on 16 vCPUs (AMD EPYC).", "HSE06-D3(BJ) single points on 4 structures in the DFT code, with a search for lower electronic states (144 atoms): 80 s on one H200.", "ωB97M-V single point, with a search for lower electronic states, 2 runs (117 to 144 atoms): 44 to 58 s each on one H200.", "ωB97M-V single point of a molecule in the DFT code, with a search for lower electronic states (27 atoms): 14 s on one H200.", "rev-vdW-DF2 single points on 3 structures in the DFT code, with a search for lower electronic states (144 atoms): 213 s on 16 vCPUs (AMD EPYC).", "optB88-vdW single points on 3 structures in the DFT code, with a search for lower electronic states (144 atoms): 190 s on 16 vCPUs (AMD EPYC).", "HSE06-D3(BJ) single points on 3 structures in the DFT code, with a search for lower electronic states (144 atoms): 79 s on one H200.", "ωB97M-V single points on 3 structures in the DFT code, with a search for lower electronic states (144 atoms): 148 s on one H200.", "r²SCAN+rVV10 force constants by finite differences in the DFT code, 12 runs (117 to 144 atoms): 159 to 1,799 s each on 16 vCPUs (AMD EPYC).", "r²SCAN+rVV10 force constants by finite differences in the DFT code, 2 runs (10 to 27 atoms): 305 to 1,889 s each on 8 vCPUs (AMD EPYC).", "ωB97M-V single point, with a search for lower electronic states (144 atoms): 53 s on one H100."]}